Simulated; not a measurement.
{"formula": "ZnSb2O6", "space_group": "P4_2/mnm", "property": "band gap", "method": {"name": "HSE06, without phonons or spin–orbit coupling, but for the values that name the coupling", "program": "dft", "known_error": "In our tests on 31 oxides and halides of Zn, Cd, Ga, In, Ge, Sn or Sb, HSE06's gap was nearly always narrower than the measured one, by 0.55 eV on average."}, "notes": ["The change that spin–orbit coupling makes to the gap is from HSE06 made self-consistent with it."], "structure": {"cell": {"a": 4.682, "c": 9.294}, "sites": [["Zn", "2a", 0, 0, 0], ["Sb", "4e", 0, 0, 0.3322], ["O", "4f", 0.3111, 0.3111, 0], ["O", "8j", 0.3007, 0.3007, 0.3267]], "relaxed_in": "r²SCAN", "starting_structure": "a measured one from the Crystallography Open Database"}, "values": {"band_gap_eV": 2.77, "gap_type": "direct", "valence_top_at": "Γ", "conduction_bottom_at": "Γ", "least_direct_gap_eV": 2.77, "band_gap_with_spin_orbit_eV": 2.77, "least_direct_gap_with_spin_orbit_eV": 2.77}, "measured": ["The measured optical gap is 3.38 eV, the weak onset of a forbidden direct transition, at an unstated temperature, from a Tauc plot, on a single crystal, taken here to be of the form with space group P4_2/mnm (Jackson et al., ACS Energy Letters, 2022).", "A measured optical gap includes the effect of vibrations, which usually narrow it, by as much as 1 eV in the widest gaps. The exciton's binding lowers it too, and only some calculations include that. It can lie above a calculated one where the gap is indirect or forbidden, or where it is read from a Tauc plot, which depends on the kind of transition that is assumed.", "Measured: band gap 3.31 eV (single crystal, 295 K, UV-vis absorption edge).", "Measured: band gap 3.38 eV (tri-rutile, single crystal, optical absorption).", "Measured: band gap 3.35 eV (powder, UV-vis diffuse reflectance)."], "ground_state": {"method": "r²SCAN", "program": "dft", "energy_above_hull_meV_per_atom": 0, "band_gap_eV": 1.65, "band_gap_with_spin_orbit_eV": 1.66, "magnetic_order": "none"}, "run_times": {"this_property": ["HSE06 single point with band energies, 2 runs (18 atoms): 43 s (75 k-points, bands at 3 k-points) and 55 s (18 k-points, bands at 1 k-point) on 16 vCPUs.", "HSE06+SOC single point with band energies (18 atoms, 18 k-points, bands at 1 k-point): 80 s on 16 vCPUs (AMD EPYC).", "Together these used 47 vCPU-minutes."]}}